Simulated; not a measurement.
{"formula": "Cs3Rb2NpS6", "space_group": "C2/m", "property": "spin–orbit splittings at the band edges", "method": {"name": "r²SCAN with spin–orbit coupling", "program": "dft", "known_error": "In our tests on 11 semiconductors with no atom heavier than tellurium, r²SCAN's split-off energies were typically 5% under the measured ones (in Carrier and Wei, arXiv:cond-mat/0403409), while its gaps are usually too narrow, and its spin splittings have had only one test against measurement (Sakano et al., arXiv:1205.3005)."}, "notes": ["The bands, and so the gap, were made self-consistent with spin–orbit coupling, with no atom moved.", "The crystal has an inversion, which with time reversal keeps every level twofold, so no band's spins are split.", "Coordinates of k are in the reciprocal axes of the conventional cell.", "The remaining notes are on the crystal's structure and ground state.", "With spin–orbit coupling a gap in r²SCAN+rVV10 is usually too narrow, so it needn't be nearer the real one than the gap without."], "caution": "The crystal's structure or ground state is in some doubt; see the notes after the results.", "structure": {"cell": {"a": 7.962, "b": 13.475, "c": 7.959, "beta": 108.64}, "sites": [["Cs", "2a", 0, 0, 0], ["Cs", "4g", 0, 0.3161, 0], ["Rb", "4h", 0, 0.1629, 0.5], ["Np", "2d", 0, 0.5, 0.5], ["S", "4i", 0.3121, 0, 0.7009], ["S", "8j", 0.1937, 0.3684, 0.6893]], "relaxed_in": "r²SCAN+rVV10", "starting_structure": "a calculated one from the Alexandria database"}, "values": {"r²SCAN_gap_without_the_coupling_eV": 0.63, "r²SCAN_gap_with_the_coupling_eV": 0.47, "valence_top_at": "zone-boundary point k = (0, 1, 0.5)", "conduction_bottom_at": "zone-boundary point k = (0, 0, 0.5)", "valence_spin_splitting_meV": 0, "valence_spin_splitting_coefficient_α_eV_Å": 0, "conduction_spin_splitting_meV": 0, "conduction_spin_splitting_coefficient_α_eV_Å": 0}, "ground_state": {"method": "r²SCAN+rVV10", "program": "dft", "energy_above_hull_meV_per_atom": 123, "magnetic_order": "none"}, "notes_on_the_results": {"notes": ["Without the coupling, the valence edge at the zone-boundary point k = (0, 1, 0.5) has three levels within 179 meV. With it, the second pair of levels there lies 48 meV lower than the first, and the third 185 meV lower. The closest fit to one threefold level has a split-off energy of 34 meV. That doesn't count as a value, since unrelated levels can fit so small an energy by chance.", "Without the coupling, the conduction edge isn't a threefold level that lies clear of the other bands, so it gets no split-off energy.", "The remaining notes are on the crystal's structure and ground state.", "At its size, the gap in r²SCAN+rVV10 is typically 20 to 40% too narrow, by our tests, and can be under half the real one."]}, "run_times": {"this_property": ["r²SCAN single point, 2 runs (12 atoms): 28 s (3×3×3 k-mesh) and 65 s (96 k-points) on 4 vCPUs (Intel Xeon).", "r²SCAN single point with band energies, 2 runs (12 atoms, 63 k-points): 19 s (bands at 40 k-points) and 26 s (bands at 115 k-points) on 16 vCPUs (Intel Xeon).", "r²SCAN+SOC single point with band energies (12 atoms, 36 k-points, with a search for the band edges over many further k-points): 7.4 min on 16 vCPUs (Intel Xeon).", "Together these used 2.3 vCPU-hours."]}}